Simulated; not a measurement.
{"formula": "C3H9AlCl3P", "space_group": "P2_1/m", "property": "orbital make-up of the electronic states", "method": {"name": "r²SCAN+rVV10, with Löwdin's projections of the states", "program": "our DFT code", "known_error": "In our tests on 61 crystals, our DFT code and VASP agreed within 0.05 eV on a centre and 1 point on a share nine times in ten, but another choice of orbitals often changes a share by 10 to 60% of itself, and typically moves a centre by 0.1 eV, or by 0.3 for an early metal's d and 0.7 for a metal's p."}, "notes": ["Our DFT code projects the states on free atoms' orbitals, made orthogonal by Löwdin's method, and our own script averages over energy, so counts and shares are approximate.", "A shell's centre is the mean energy of the middle 80% of its filled states, over all its element's atoms, and its marks are the means around their 10% and 90% points. Its count includes its share of the bonds, so a formally empty shell has one too.", "Energies are from the valence-band top, and states are counted down to −12 eV, or −17 for Al 3p, C 2p, P 3p and Cl 3p. A shell may have gaps between its marks, so its centre is a mean and needn't be a level. Weight in a distant band can pull a mark far out, and the centre too.", "The shares of the highest filled and the lowest empty state are means over any states that are degenerate with them. Those within 0.3 eV can differ, since a flatter band nearby can outweigh that state.", "The rest of the states lies in shells that aren't named, such as most elements' outer s, or in no orbital, as between the atoms.", "The remaining notes are on the crystal's structure and ground state.", "In a crystal of molecules, the gap in r²SCAN+rVV10 was typically 35 to 45% narrower than by G₀W₀ in our tests."], "values": {"filled_shells": {"Al 3p": {"electrons_per_atom": 1.5, "centre_eV": null, "lower_mark_eV": null, "upper_mark_eV": -1.3}, "C 2p": {"electrons_per_atom": 3.6, "centre_eV": -3.58, "lower_mark_eV": null, "upper_mark_eV": -1.8}, "P 3p": {"electrons_per_atom": 2.9, "centre_eV": null, "lower_mark_eV": null, "upper_mark_eV": -0.2}, "H 1s": {"electrons_per_atom": 0.7, "centre_eV": -5.08, "lower_mark_eV": -11.5, "upper_mark_eV": -2.2}, "Cl 3p": {"electrons_per_atom": 5.5, "centre_eV": -1.38, "lower_mark_eV": -3.2, "upper_mark_eV": -0.5}}, "shares_within_0.3_eV_of_the_valence_band_top_percent": {"Cl 3p": 41, "P 3p": 30, "C 2p": 12, "H 1s": 6, "Al 3p": 3, "the rest": 7}, "shares_within_0.3_eV_of_the_conduction_band_bottom_percent": {"Al 3p": 28, "P 3p": 20, "C 2p": 8, "Cl 3p": 5, "H 1s": 5, "the rest": 33}, "shares_of_the_highest_filled_state_percent": {"Cl 3p": 43, "P 3p": 30, "C 2p": 12, "H 1s": 5, "Al 3p": 3, "the rest": 6}, "shares_of_the_lowest_empty_state_percent": {"Al 3p": 33, "P 3p": 18, "C 2p": 7, "H 1s": 5, "Cl 3p": 5, "the rest": 33}}, "structure": {"cell": {"a": 6.304, "b": 10.091, "c": 7.616, "beta": 113.31}, "sites": [["Al", "2e", 0.0873, 0.25, 0.0733], ["C", "2e", 0.7654, 0.25, 0.5761], ["C", "4f", 0.2011, 0.1072, 0.7021], ["P", "2e", 0.0599, 0.25, 0.7505], ["H", "2e", 0.7622, 0.25, 0.4318], ["H", "4f", 0.1201, 0.0167, 0.7237], ["H", "4f", 0.1905, 0.1114, 0.5555], ["H", "4f", 0.3236, 0.662, 0.405], ["H", "4f", 0.3819, 0.1066, 0.8013], ["Cl", "2e", 0.7485, 0.25, 0.0738], ["Cl", "4f", 0.2736, 0.0757, 0.2086]], "relaxed_in": "r²SCAN+rVV10", "starting_structure": "a calculated one from the Materials Project"}, "ground_state": {"method": "r²SCAN+rVV10", "program": "our DFT code", "energy_above_hull_meV_per_atom": 0, "magnetic_order": "none"}, "notes_on_the_results": {"notes": ["Part of Al 3p lies far down, among the s bands, which pull its lower mark down to −13.8 eV, and can pull its centre too, which comes out at −6.11 eV, so neither is given as a value.", "Part of P 3p lies far down, among the s bands, which pull its lower mark down to −11.0 eV, and can pull its centre too, which comes out at −3.49 eV, so neither is given as a value.", "Part of C 2p lies far down, among the s bands, which pull its lower mark down to −5.7 eV, so that isn't given as a value."]}, "run_times": {"this_property": ["Our DFT code, r²SCAN+rVV10 single point with density of states (34 atoms, 60 k-points, 480-point k-mesh for the density of states): 46 s on 16 vCPUs (AMD EPYC)."]}}